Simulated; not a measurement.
{"formula": "Nb2V2CoNi", "space_group": "Amm2", "property": "plasma frequency and Fermi velocity", "method": {"name": "r²SCAN", "program": "The DFT code and BoltzTraP2 26.3.1", "known_error": "In our tests on 28 metals, its plasma frequencies missed the measured ones by 13% in the median and were mostly too high, most of all in the magnets Fe and FeSn, at 1.7 and 2.6 times the measured."}, "notes": ["BoltzTraP2 interpolated the bands from 2070 irreducible k-points. The sums over the Fermi surface are at 300 K, without spin–orbit coupling. The plasma frequency is Drude's, unscreened. All electrons are taken to have one mean free path λ, which isn't calculated. Correlations that make electrons heavier are left out.", "These are the figures of the magnetic order that is given, and can change much with that order.", "The remaining notes are on the crystal's structure and ground state.", "r²SCAN puts the magnetic metals Cr, Fe and Co too low in energy beside many of their compounds, so one that has been made can seem unstable, most of all where that element is among its competing phases.", "r²SCAN can give a metal moments that are too large, or that the real one lacks, and can choose the wrong order."], "values": {"plasma_frequency_eV": 1.48, "rms_fermi_velocity_1e5_m_per_s": 1.1, "resistivity_times_mean_free_path_1e-16_ohm_m2": 27.5, "lowest_plasma_frequency_eV": 1.08, "highest_plasma_frequency_eV": 1.82, "resistivity_times_mean_free_path_along_best_axis_1e-16_ohm_m2": 19.3, "resistivity_times_mean_free_path_along_worst_axis_1e-16_ohm_m2": 44.1}, "structure": {"cell": {"a": 8.001, "b": 4.906, "c": 8.471}, "sites": [["Nb", "4c", 0.1943, 0, 0], ["Nb", "4c", 0.3141, 0, 0.3337], ["V", "2a", 0, 0, 0.4909], ["V", "2b", 0.5, 0, 0.8107], ["V", "4d", 0, 0.2479, 0.2463], ["Co", "4c", 0.2547, 0, 0.6615], ["Ni", "4e", 0.5, 0.2449, 0.0624]], "relaxed_in": "r²SCAN", "starting_structure": "a calculated one, made by putting other elements into a structure from the Materials Project or the Crystallography Open Database and relaxing it with the learned potential PET-OMat"}, "ground_state": {"method": "r²SCAN", "program": "dft", "energy_above_hull_meV_per_atom": 24, "magnetic_order": "antiferromagnetic"}, "notes_on_the_results": {"notes": ["The plasma frequency is 1.82 eV along b, 1.44 along c and 1.08 along a, with a root mean square of 1.48. On their own k-mesh, these sums have 0.95 states per eV and atom at the Fermi level.", "The resistivity times λ is 19.3 × 10⁻¹⁶ Ω m² along b, 29.0 along c and 44.1 along a, with a harmonic mean of 27.5."]}, "run_times": {"this_property": ["r²SCAN single point with band energies, 23 runs (24 atoms, 300 k-points, spin-polarised): from 2.1 min (bands at 62 k-points) to 3.9 min (bands at 259 k-points) on 16 vCPUs (AMD EPYC), summing to 78 min.", "BoltzTraP2, band interpolation and Boltzmann transport, 5 runs (24 atoms, 32 bands): from 6 s (326 irreducible k-points) to 39 s (2,070 irreducible k-points) on 4 vCPUs (AMD EPYC), summing to 70 s.", "Together these used 21 vCPU-hours."]}}